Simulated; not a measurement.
{"material": "AlN with Be on 12.5% of the cation sites and Sn on 12.5% of the cation sites, stress-free", "wanted": "its permittivity, stiffness and piezoelectric constants", "series": ["AlN with 6 Be on cation sites and 6 X on cation sites, in a cell of 48 formula units, stress-free: the element X changes", "AlN with n Be on cation sites and n Sn on cation sites, in a cell of 48 formula units, stress-free: the number n changes", "AlN with 6 X on cation sites and 6 Sn on cation sites, in a cell of 48 formula units, stress-free: the element X changes"], "method": "Plane-wave PAW DFT in our DFT code, at 0 K, in a neutral periodic cell of 48 formula units, Al36Be6Sn6N48, with a smooth cutoff centred at 570 eV (510 in HSE06). Structures were searched with the learned potential PET-MAD, and relaxed on the forces of r²SCAN+rVV10. The cations are in one fixed quasi-random arrangement. The cell's a and c are relaxed, and it keeps its hexagonal shape. Values in r²SCAN, PBEsol, LDA and HSE06 are each relaxed again in that functional, on its own lattice. Gaps are between the last filled and the first empty level on four k-points that include Γ, after a search for lower electronic states. Optical permittivities and Born charges are by perturbation theory, on k-points that our DFT code refines. The ions' harmonic response, the stiffness and the Berry phases are by finite differences on the k-point (¼, ¼, ¼), and in HSE06 on those four points.", "definitions": "Permittivities are relative and at fixed strain, stiffnesses are at fixed field, and piezoelectric constants are the proper ones. All are those of one domain, with no part from moving walls, hopping defects or a change of phase. Axis 3 is c, from a cation to the anion that it bonds along c, and the tensors are averaged about it. d33f = e33/C33 and e31f = e31 − e33·C13/C33 are a clamped film's, kt² = e33²/(e33² + ε₀·ε33·C33), and the sound speed is the longitudinal one at open circuit. The effective polar frequency is that at which one vibration with all the Born charges' strength would give the ions' part of the permittivity. The shifts are means along axis 3, for a field or a strain along it, and linearity is tested only there. Coordinations are Hoppe's effective ones.", "known_errors": ["Mean errors of r²SCAN+rVV10 against measurements at room temperature, with marks that were set beforehand: undoped wurtzites' stiffness, 5% on 15 values (mark 10%); undoped wurtzites' piezoelectric constants, 17% on 6 values (mark 20%); undoped wurtzites' static permittivity, 8% on 5 values (mark 15%); AlScN's stiffness, 5% on 14 values (mark 10%) and 8% on 6 changes with doping (mark 50%); AlScN's piezoelectric constants e, 10% on 11 values (mark 20%) and 22% on 2 changes with doping (mark 50%); AlScN's piezoelectric constants d, 13% on 7 values (mark 30%); d33 in wurtzite alloys other than AlScN, 57% on 4 values (mark 30%), which misses; their gain in d33, 37% on 6 changes with doping (mark 50%); AlN alloys' coupling, 36% on 7 values (mark 30%) and 65% on 2 changes with doping (mark 50%), which misses; AlN alloys' sound speed, 6% on 5 values (mark 7%) and 20% on 3 changes with doping (mark 50%); AlN alloys' static permittivity, 19% on 8 values (mark 20%); wurtzites' optical permittivity, 12% on 11 values (mark 10%) and 37% on 5 changes with doping (mark 50%), which misses.", "For AlN and its alloys alone, the sizes were off by these amounts: static permittivity −35 to +15% (9 values); constants e −13 to +24% (14 values); constants d −22 to +28% (9 values); coupling −4 to +94% (7 values); stiffness −16 to +14% (19 values); optical permittivity −6 to −3% (3 values).", "Most alloys' measured values are films' or resonators', and laboratories differ by up to about half, so that error may not all be the method's. Strained films, GaN's piezoelectric constants and hosts other than AlN, GaN and ZnO weren't checked against measurements.", "Against denser k-meshes, in three alloys, the semilocal permittivities, stiffnesses and e33 moved by 0.2% at most, and the shears' e by under 2%.", "In 8 polar cells VASP, along our DFT code's patterns of shifts, differed on average by 12.6% in the ions' part of ε33, 1.2% in e33 and 0.3% in C33.", "In 12 nitride alloys, the standard deviation between two or three quasi-random arrangements was 0 to 8% in e33, 1 to 12% in d33f and 0 to 5% in ε33."], "phases": {"wurtzite": {"static_permittivity_33": {"r²SCAN+rVV10": 10.69, "r²SCAN": 10.73, "PBEsol": 11.4, "LDA": 11.07, "HSE06": 10.55}, "static_permittivity_11": {"r²SCAN+rVV10": 9.09, "r²SCAN": 9.14, "PBEsol": 9.64, "LDA": 9.37, "HSE06": 9.0}, "optical_permittivity_33": {"r²SCAN+rVV10": 4.88, "r²SCAN": 4.86, "PBEsol": 5.37, "LDA": 5.24, "HSE06": 4.71}, "optical_permittivity_11": {"r²SCAN+rVV10": 4.63, "r²SCAN": 4.61, "PBEsol": 5.06, "LDA": 4.94, "HSE06": 4.49}, "e33_C_per_m2": {"r²SCAN+rVV10": 1.55, "r²SCAN": 1.49, "PBEsol": 1.61, "LDA": 1.69, "HSE06": 1.55}, "e31_C_per_m2": {"r²SCAN+rVV10": -0.59, "r²SCAN": -0.56, "PBEsol": -0.64, "LDA": -0.67, "HSE06": -0.59}, "e15_C_per_m2": {"r²SCAN+rVV10": -0.3, "r²SCAN": -0.27, "PBEsol": -0.34, "LDA": -0.37, "HSE06": -0.3}, "d33_pm_per_V": {"r²SCAN+rVV10": 6.0, "r²SCAN": 5.8, "PBEsol": 6.9, "LDA": 6.9, "HSE06": 6.1}, "d31_pm_per_V": {"r²SCAN+rVV10": -2.5, "r²SCAN": -2.4, "PBEsol": -2.9, "LDA": -2.9, "HSE06": -2.5}, "d15_pm_per_V": {"r²SCAN+rVV10": -2.8, "r²SCAN": -2.5, "PBEsol": -3.5, "LDA": -3.6, "HSE06": -2.7}, "d33f_pm_per_V": {"r²SCAN+rVV10": 4.5, "r²SCAN": 4.34, "PBEsol": 5.01, "LDA": 5.0, "HSE06": 4.52}, "e31f_C_per_m2": {"r²SCAN+rVV10": -1.08, "r²SCAN": -1.02, "PBEsol": -1.16, "LDA": -1.23, "HSE06": -1.08}, "thickness_coupling_kt2_percent": {"r²SCAN+rVV10": 6.9, "r²SCAN": 6.4, "PBEsol": 7.4, "LDA": 8.0, "HSE06": 7.0}, "C33_GPa": {"r²SCAN+rVV10": 344, "r²SCAN": 342, "PBEsol": 322, "LDA": 338, "HSE06": 343}, "C11_GPa": {"r²SCAN+rVV10": 370, "r²SCAN": 368, "PBEsol": 344, "LDA": 361, "HSE06": 370}, "C12_GPa": {"r²SCAN+rVV10": 130, "r²SCAN": 128, "PBEsol": 126, "LDA": 133, "HSE06": 131}, "C13_GPa": {"r²SCAN+rVV10": 107, "r²SCAN": 105, "PBEsol": 105, "LDA": 111, "HSE06": 108}, "C44_GPa": {"r²SCAN+rVV10": 108, "r²SCAN": 109, "PBEsol": 98, "LDA": 103, "HSE06": 109}, "sound_speed_along_c_km_per_s": {"r²SCAN+rVV10": 9.69, "r²SCAN": 9.65, "PBEsol": 9.43, "LDA": 9.57, "HSE06": 9.67}, "gap_eV": {"r²SCAN+rVV10": 2.55, "r²SCAN": 2.56, "PBEsol": 2.03, "LDA": 2.15, "HSE06": 3.45}, "lattice_constants_A": {"r²SCAN+rVV10": [3.125, 5.004], "r²SCAN": [3.13, 5.011], "PBEsol": [3.132, 5.013], "LDA": [3.107, 4.973], "HSE06": [3.125, 4.996]}, "what_explains_them_in_r²SCAN+rVV10": {"c_over_a": 1.601, "mean_u": 0.3814, "least_and_most_buckling_of_a_column_A": [0.5, 0.7], "volume_per_cation_site_A3": 21.16, "density_g_per_cm3": 3.94, "by_element": {"Al": {"coordination": 4.0, "bond_A": 1.891, "bader_charge_e": 2.5, "born_charge_11_33_e": [2.55, 2.71], "shift_against_N_pm_per_MV_per_cm": 0.22, "shift_against_N_pm_per_percent_of_strain": 0.9}, "Sn": {"coordination": 4.0, "bond_A": 2.034, "bader_charge_e": 2.04, "born_charge_11_33_e": [3.19, 3.55], "shift_against_N_pm_per_MV_per_cm": 0.36, "shift_against_N_pm_per_percent_of_strain": 1.85}, "Be": {"coordination": 3.9, "bond_A": 1.829, "bader_charge_e": 1.73, "born_charge_11_33_e": [1.81, 1.87], "shift_against_N_pm_per_MV_per_cm": 0.27, "shift_against_N_pm_per_percent_of_strain": -0.17}, "N": {"coordination": 3.9, "bond_A": 1.897, "bader_charge_e": -2.34, "born_charge_11_33_e": [-2.54, -2.71]}}, "largest_shear_stress_that_the_held_shape_leaves_GPa": 0.4, "effective_polar_frequency_11_33_per_cm": [604, 564], "ions'_part_of_the_permittivity_33": {"linear": 5.81, "between fields of ±1 MV/cm": 5.8}, "with_the_ions_clamped": {"e33_C_per_m2": -0.46, "C33_GPa": 460}, "ions'_part_of_e33_C_per_m2": {"linear": 2.01, "between strains of ±0.5%": 2.01}}}}, "changes": {"from": "AlN, stress-free", "the wurtzite phase's static permittivity along c": {"r²SCAN+rVV10": 1.54, "r²SCAN": 1.56, "PBEsol": 1.61, "LDA": 1.54, "HSE06": 1.4, "methods_agree_on_the_sign": "yes"}, "the wurtzite phase's e33, in C/m²": {"r²SCAN+rVV10": 0.04, "r²SCAN": 0.03, "PBEsol": 0.02, "LDA": 0.05, "HSE06": 0.02, "methods_agree_on_the_sign": "yes"}, "the wurtzite phase's d33 with its plane clamped, in pm/V": {"r²SCAN+rVV10": 0.58, "r²SCAN": 0.53, "PBEsol": 0.53, "LDA": 0.57, "HSE06": 0.5, "methods_agree_on_the_sign": "yes"}, "the wurtzite phase's thickness coupling kt², in %": {"r²SCAN+rVV10": 0.1, "r²SCAN": 0.0, "PBEsol": -0.2, "LDA": 0.1, "HSE06": -0.1, "methods_agree_on_the_sign": "too close to tell"}, "the wurtzite phase's C33, in GPa": {"r²SCAN+rVV10": -40, "r²SCAN": -42, "PBEsol": -32, "LDA": -33, "HSE06": -38, "methods_agree_on_the_sign": "yes"}}, "r²SCAN+rVV10_structure_of_the_wurtzite_phase": {"cell_A": [[9.376, 0.0, 0.0], [0.0, 10.826, 0.0], [0.0, 0.0, 10.007]], "fractional_positions": {"Al": "0.9972 0.0036 0.9966; 0.1665 0.2427 0.9957; 0.0039 0.1614 0.2501; 0.1684 0.4091 0.2463; 0.0010 0.9990 0.4998; 0.1695 0.2396 0.5050; 0.0048 0.1662 0.7480; 0.1705 0.4104 0.7557; 0.0008 0.4967 0.9939; 0.0009 0.6713 0.2572; 0.1699 0.9278 0.2554; 0.0010 0.4997 0.5084; 0.1657 0.7609 0.5133; 0.0003 0.6663 0.7449; 0.1754 0.9285 0.7416; 0.3309 0.1607 0.2537; 0.4977 0.4061 0.2500; 0.4973 0.2395 0.5121; 0.3364 0.4967 0.9849; 0.5036 0.7644 0.9821; 0.4960 0.9303 0.2469; 0.4966 0.7648 0.5165; 0.4928 0.9276 0.7532; 0.8339 0.2421 0.9922; 0.6651 0.1570 0.2516; 0.6629 0.9976 0.4982; 0.8334 0.2433 0.5065; 0.6639 0.1637 0.7454; 0.8312 0.4138 0.7516; 0.6646 0.5011 0.9844; 0.8305 0.7558 0.9917; 0.8337 0.9236 0.2461; 0.6657 0.4967 0.5171; 0.8352 0.7544 0.5078; 0.6607 0.6672 0.7506; 0.8307 0.9203 0.7526", "Sn": "0.1675 0.7591 0.9805; 0.4966 0.2367 0.9843; 0.3312 0.6677 0.2472; 0.3360 0.4954 0.5187; 0.8358 0.4110 0.2495; 0.6670 0.6736 0.2530", "Be": "0.3357 0.0042 0.9958; 0.3348 0.0056 0.5075; 0.3311 0.1615 0.7455; 0.5008 0.4111 0.7565; 0.3407 0.6677 0.7558; 0.6637 0.9961 0.9982", "N": "0.0015 0.0002 0.1883; 0.1655 0.2474 0.1883; 0.9985 0.1662 0.4389; 0.1579 0.4112 0.4362; 0.9981 0.0007 0.6882; 0.1696 0.2492 0.6908; 0.9995 0.1676 0.9376; 0.1664 0.4136 0.9445; 0.0115 0.5076 0.1870; 0.1550 0.7598 0.1923; 0.0010 0.6663 0.4459; 0.1686 0.9198 0.4431; 0.0019 0.4974 0.6949; 0.1707 0.7508 0.7014; 0.9884 0.6602 0.9348; 0.1702 0.9367 0.9330; 0.3302 0.0022 0.1826; 0.5008 0.2441 0.1960; 0.3339 0.1643 0.4403; 0.5117 0.4106 0.4379; 0.3355 0.0094 0.6799; 0.4978 0.2537 0.6993; 0.3178 0.1536 0.9288; 0.5021 0.4198 0.9331; 0.3350 0.4883 0.1849; 0.4985 0.7649 0.1771; 0.3336 0.6763 0.4512; 0.4967 0.9190 0.4368; 0.3382 0.5028 0.7175; 0.4938 0.7519 0.7011; 0.3458 0.6633 0.9393; 0.4990 0.9290 0.9417; 0.6673 0.9980 0.1855; 0.8334 0.2357 0.1849; 0.6680 0.1658 0.4411; 0.8329 0.4162 0.4540; 0.6665 0.9986 0.6856; 0.8346 0.2488 0.6927; 0.6797 0.1514 0.9346; 0.8331 0.4132 0.9451; 0.6549 0.4958 0.1801; 0.8455 0.7551 0.1850; 0.6635 0.6662 0.4575; 0.8331 0.9150 0.4371; 0.6638 0.4982 0.7010; 0.8319 0.7503 0.6937; 0.6671 0.6691 0.9424; 0.8321 0.9188 0.9414"}}, "run_times": ["one phase's search with PET-MAD, and its r²SCAN+rVV10 relaxations in our DFT code, 2 runs (96 atoms): 122 to 147 s each on 8 vCPUs (Intel Xeon).", "r²SCAN+rVV10 relaxations and responses to fields and strains, for 1 phase, in our DFT code (96 atoms): 616 s on 16 vCPUs (AMD EPYC).", "the phases relaxed again in r²SCAN, in our DFT code, with steps from PET-MAD (96 atoms): 88 s on 8 vCPUs (Intel Xeon).", "r²SCAN relaxations and responses to fields and strains, for 1 phase, in our DFT code (96 atoms): 588 s on 16 vCPUs (AMD EPYC).", "the phases relaxed again in PBEsol, in our DFT code, with steps from PET-MAD (96 atoms): 62 s on 8 vCPUs (Intel Xeon).", "PBEsol relaxations and responses to fields and strains, for 1 phase, in our DFT code (96 atoms): 306 s on 16 vCPUs (Intel Xeon).", "the phases relaxed again in LDA, in our DFT code, with steps from PET-MAD (96 atoms): 56 s on 8 vCPUs (Intel Xeon).", "LDA relaxations and responses to fields and strains, for 1 phase, in our DFT code (96 atoms): 251 s on 16 vCPUs (Intel Xeon).", "HSE06 relaxations and responses to fields and strains, for 1 phase, in our DFT code (96 atoms): 4,594 s on 16 vCPUs (Intel Xeon)."]}